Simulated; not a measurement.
{"material": "amorphous SiO₂/largely crystalline HfO₂ with an oxide layer of 50% Po and 50% Ti", "family": "dipole layers between amorphous silica and largely crystalline hafnia", "design": {"dopant": "Po", "codopant": "Ti", "share": 50}, "added_cations_1e14_per_cm2": {"Po": 3.63, "Ti": 3.63}, "method": "Learned potentials made this structure. NEP89 quenched the two films, and PET-MAD relaxed them, and then, with every mass set to 25 u, melted the middle of the stack at 5000 K, held it at 3200 K for 4.5 ps, cooled it to 1400 K in 9 ps and then to 100 K, and relaxed it. r²SCAN at 500 eV (PAW, Γ point, dipole correction) then relaxed it for up to 12 steps, towards 0.12 eV/Å. Atoms tagged 0 stayed where the potentials put them, and those tagged 2 moved as one body. The undoped stacks' and crystalline oxides' values were calculated beforehand in the DFT code, with the same PAW files. A threshold shift is the vacuum step of a blank, which is the same stack with a layer of HfO₂, less this stack's.", "check_against_measurements": "This method missed its check: for six elements, differences between mean shifts were 0.32 V off, where 0.25 was allowed and predicting no change gives 0.44. That supports a large change's direction, and not its size. The other quantities are unchecked. No measured shift was compared for Po. Measured with Ti alone, in other stacks: about +0.25 V for 1 nm of its oxide (Maeng et al., Applied Physics Letters 96, 082905, 2010).", "limits": "There is no silicon channel, gate metal or fixed charge, and the layer was put at the interface by hand. The potentials have no explicit long-range electrostatics. PET-MAD's energies favour large dipoles more than r²SCAN's do, so it probably exaggerates differences between layers. The slab's free faces can set its gap. The melt's height is fixed by an assumed volume for each oxide, which the added thickness mostly repeats.", "note": "This is one small glass. Its step scatters from glass to glass by 0.6 to 1.2 V, depending on the layer, so only the mean of many is a prediction. A state's shares are as the DFT code divides it among the atoms, and another division would give other shares.", "zero_of_the_shifts": "The blank only adds HfO₂ to HfO₂, which should shift nothing, yet its vacuum step lies 0.26 ± 0.05 V from that of the stack with no layer, for an unknown cause. So the zero of these shifts is unsure by about that much, and those from the blank were mostly more negative than the measured ones.", "threshold_shift_of_all_cells_V": {"mean": -0.823, "standard_error": 0.069, "cells": 125, "mean_from_the_stack_with_no_layer": -0.55}, "r2SCAN": {"vacuum_step_hafnia_less_silica_eV": -1.974, "slab_gap_eV": 2.787, "highest_filled_state_shares": {"O": 0.96, "Si": 0.03, "Hf": 0.0, "Po": 0.0, "Ti": 0.01}, "lowest_empty_state_shares": {"O": 0.39, "Si": 0.01, "Hf": 0.04, "Po": 0.36, "Ti": 0.2}, "threshold_shift_V": 0.919, "largest_force_left_eV_per_angstrom": 0.118, "dopants": {"Po": {"effective_coordination_number": 4.06, "oxygen_bond_angstrom": 2.114, "share_of_its_oxygens_on_Si": 0.43, "share_of_its_oxygens_on_Hf": 0.43}, "Ti": {"effective_coordination_number": 4.88, "oxygen_bond_angstrom": 1.901, "share_of_its_oxygens_on_Si": 0.45, "share_of_its_oxygens_on_Hf": 0.45}}, "Si_O_Si_bridges": 41, "oxygens_on_one_Si": 14, "O_O_bonds": 0}, "structure_from_the_learned_potentials": {"cell_angstrom": [10.5, 10.5, 29.0], "elements": "O Si O O O Si Si Si Si O O Si O O Si O O Si O O O Si O O O O O Si Si Si O O O O O Si O Si O Si O O O Si Si O O O Si Si O O Si O Si O O O O O O Si O O Si O O O O O O Si Hf O O Hf O Hf O Hf O O Hf O Hf O O O O O Hf Hf Hf O O Hf O O O Hf O Hf O Hf O O O O Hf Hf Hf Hf O Hf O O O Hf O O O O O Hf O Hf O O O O Hf O O O O Hf O O O O O Hf O O Po O O O O O O O O Ti Ti O O Po O Po Ti Ti O Po O O O O", "tags": "000101101000011110101101111000110100010111000001100111101000011001010111222211211122221111112221221122221111221112222112212122111112211121222211111111111111111111111111", "positions_angstrom": [[9.705, 2.914, 5.256], [5.353, 4.503, 6.667], [2.316, 9.972, 5.781], [6.256, 3.767, 10.583], [0.91, 6.389, 7.596], [10.16, 6.645, 15.806], [6.638, 0.682, 12.681], [0.956, 6.766, 5.997], [2.065, 7.269, 11.544], [6.154, 0.969, 7.862], [7.594, 1.298, 5.694], [10.492, 2.656, 8.406], [0.578, 3.699, 7.311], [8.924, 6.784, 10.537], [5.068, 2.697, 10.877], [1.579, 7.267, 9.99], [2.034, 10.113, 10.164], [9.18, 1.547, 6.032], [7.779, 0.447, 11.551], [6.654, 5.392, 6.287], [1.284, 3.624, 11.582], [3.363, 9.877, 11.036], [1.204, 1.643, 8.784], [2.823, 4.099, 16.337], [0.872, 7.366, 12.577], [5.557, 1.669, 11.998], [9.691, 5.046, 12.126], [7.882, 5.614, 7.293], [3.874, 9.891, 6.317], [2.011, 6.292, 8.782], [1.309, 6.504, 15.764], [7.708, 8.941, 9.856], [5.508, 2.968, 6.15], [2.813, 5.825, 11.792], [10.183, 0.298, 5.683], [0.75, 9.684, 6.246], [4.953, 0.424, 5.614], [7.748, 7.33, 9.584], [9.308, 1.839, 7.631], [2.538, 4.428, 10.985], [9.881, 0.079, 9.926], [3.796, 3.538, 11.318], [0.666, 5.363, 5.174], [6.073, 1.426, 6.296], [3.725, 6.947, 6.48], [9.153, 5.271, 6.448], [5.13, 4.514, 8.288], [2.262, 4.818, 9.425], [10.166, 3.638, 11.39], [10.303, 4.247, 5.989], [4.221, 5.457, 6.022], [9.766, 7.94, 16.701], [0.839, 0.103, 9.214], [9.486, 8.969, 11.908], [6.331, 4.828, 9.379], [3.804, 10.355, 7.881], [9.926, 3.319, 9.805], [2.442, 7.147, 5.544], [4.506, 8.368, 6.242], [0.769, 9.697, 7.879], [0.193, 8.203, 5.78], [8.716, 9.849, 10.81], [6.042, 9.704, 13.158], [7.91, 7.113, 7.943], [4.909, 0.551, 8.831], [3.232, 8.405, 11.718], [7.689, 4.542, 8.514], [4.572, 1.965, 9.522], [3.37, 6.848, 8.076], [4.738, 10.049, 10.163], [6.399, 6.387, 9.873], [6.984, 8.603, 14.01], [0.937, 6.458, 23.387], [0.928, 2.456, 21.819], [0.936, 4.981, 22.004], [4.435, 1.204, 23.4], [9.545, 5.258, 16.433], [2.78, 10.126, 18.613], [2.686, 5.307, 23.82], [0.83, 2.104, 19.569], [6.132, 8.877, 20.16], [4.544, 8.908, 18.121], [6.184, 3.867, 22.293], [6.186, 0.056, 23.826], [0.933, 1.201, 23.399], [7.932, 10.234, 22.005], [9.576, 0.983, 19.372], [4.523, 3.6, 18.244], [7.802, 6.127, 18.194], [0.439, 3.207, 17.886], [4.505, 7.541, 19.692], [4.448, 2.19, 19.693], [7.935, 6.457, 23.39], [4.431, 7.705, 21.812], [0.935, 10.236, 21.998], [9.55, 4.874, 18.393], [2.683, 2.498, 23.774], [7.93, 2.457, 21.814], [9.486, 2.658, 12.512], [9.82, 9.525, 17.97], [6.187, 7.747, 23.767], [7.934, 1.206, 23.398], [4.436, 10.232, 22.011], [2.685, 3.865, 22.298], [1.307, 0.834, 17.838], [2.63, 1.067, 20.028], [7.061, 1.46, 14.047], [6.756, 0.561, 16.924], [6.184, 9.119, 22.295], [9.684, 9.122, 22.284], [0.374, 1.965, 16.198], [6.249, 4.852, 18.511], [0.528, 3.654, 14.771], [4.435, 6.452, 23.395], [2.678, 7.75, 23.765], [9.677, 2.501, 23.776], [7.93, 7.707, 21.805], [0.934, 7.319, 19.726], [2.82, 8.87, 20.213], [9.686, 5.312, 23.818], [4.434, 4.981, 22.004], [5.96, 4.901, 16.253], [9.685, 7.752, 23.755], [2.786, 4.913, 18.41], [4.431, 2.453, 21.814], [2.683, 9.118, 22.29], [0.964, 5.734, 18.368], [8.062, 9.58, 14.757], [2.579, 3.583, 19.951], [2.829, 6.345, 19.878], [7.888, 7.54, 19.682], [9.686, 0.057, 23.815], [6.185, 5.306, 23.818], [9.731, 8.775, 20.042], [6.334, 1.017, 19.675], [8.011, 2.205, 19.749], [2.68, 0.055, 23.818], [9.614, 6.305, 19.903], [7.934, 4.984, 22.002], [0.937, 7.706, 21.801], [6.182, 2.498, 23.769], [9.683, 3.869, 22.299], [6.163, 3.552, 20.19], [9.004, 2.378, 15.485], [2.936, 10.276, 14.219], [9.63, 6.453, 14.274], [1.44, 0.944, 14.818], [7.787, 9.095, 18.299], [1.21, 8.724, 18.276], [3.84, 6.423, 15.008], [4.384, 0.842, 18.182], [3.989, 3.716, 14.05], [9.608, 0.37, 16.529], [7.94, 0.71, 15.537], [9.393, 7.178, 12.331], [7.64, 7.516, 13.027], [4.496, 6.223, 17.92], [4.637, 3.005, 15.749], [7.871, 3.521, 18.255], [2.23, 5.141, 14.48], [5.191, 6.564, 16.064], [6.078, 10.136, 18.386], [3.217, 0.428, 12.309], [9.106, 4.063, 14.086], [9.716, 3.51, 20.169], [4.207, 0.922, 15.189], [6.136, 7.876, 15.218], [6.11, 6.304, 19.976]]}, "structure_after_r2SCAN": {"cell_angstrom": [10.5, 10.5, 29.0], "elements": "O Si O O O Si Si Si Si O O Si O O Si O O Si O O O Si O O O O O Si Si Si O O O O O Si O Si O Si O O O Si Si O O O Si Si O O Si O Si O O O O O O Si O O Si O O O O O O Si Hf O O Hf O Hf O Hf O O Hf O Hf O O O O O Hf Hf Hf O O Hf O O O Hf O Hf O Hf O O O O Hf Hf Hf Hf O Hf O O O Hf O O O O O Hf O Hf O O O O Hf O O O O Hf O O O O O Hf O O Po O O O O O O O O Ti Ti O O Po O Po Ti Ti O Po O O O O", "tags": "000101101000011110101101111000110100010111000001100111101000011001010111222211211122221111112221221122221111221112222112212122111112211121222211111111111111111111111111", "positions_angstrom": [[9.705, 2.914, 5.256], [5.353, 4.503, 6.667], [2.316, 9.972, 5.781], [6.267, 3.751, 10.572], [0.91, 6.389, 7.596], [10.37, 6.449, 15.604], [6.656, 0.632, 12.681], [0.956, 6.766, 5.997], [2.075, 7.225, 11.535], [6.154, 0.969, 7.862], [7.594, 1.298, 5.694], [10.492, 2.656, 8.406], [0.578, 3.699, 7.311], [8.984, 6.734, 10.474], [5.092, 2.677, 10.875], [1.571, 7.247, 9.995], [2.063, 10.092, 10.137], [9.18, 1.547, 6.032], [7.844, 0.384, 11.618], [6.654, 5.392, 6.287], [1.322, 3.548, 11.527], [3.401, 9.818, 10.974], [1.204, 1.643, 8.784], [3.132, 3.805, 16.138], [0.897, 7.332, 12.574], [5.609, 1.624, 11.963], [9.751, 4.98, 12.086], [7.882, 5.614, 7.293], [3.874, 9.891, 6.317], [2.011, 6.292, 8.782], [1.5, 6.309, 15.402], [7.746, 8.916, 9.879], [5.508, 2.968, 6.15], [2.803, 5.768, 11.774], [10.183, 0.298, 5.683], [0.75, 9.684, 6.246], [4.953, 0.424, 5.614], [7.771, 7.309, 9.579], [9.308, 1.839, 7.631], [2.552, 4.383, 10.928], [9.91, 0.08, 9.948], [3.819, 3.524, 11.308], [0.666, 5.363, 5.174], [6.073, 1.426, 6.296], [3.725, 6.947, 6.48], [9.153, 5.271, 6.448], [5.13, 4.514, 8.288], [2.263, 4.805, 9.393], [10.2, 3.579, 11.349], [10.303, 4.247, 5.989], [4.221, 5.457, 6.022], [10.027, 7.691, 16.573], [0.855, 0.1, 9.207], [9.56, 8.911, 11.885], [6.333, 4.823, 9.373], [3.804, 10.355, 7.881], [9.915, 3.33, 9.774], [2.442, 7.147, 5.544], [4.506, 8.368, 6.242], [0.769, 9.697, 7.879], [0.193, 8.203, 5.78], [8.768, 9.808, 10.821], [6.037, 9.647, 13.133], [7.91, 7.113, 7.943], [4.909, 0.551, 8.831], [3.259, 8.35, 11.684], [7.689, 4.542, 8.514], [4.551, 1.945, 9.539], [3.37, 6.848, 8.076], [4.785, 10.005, 10.129], [6.423, 6.373, 9.894], [7.044, 8.51, 13.864], [1.261, 6.098, 23.144], [1.252, 2.095, 21.576], [1.26, 4.621, 21.76], [4.759, 0.844, 23.156], [9.858, 5.0, 16.215], [3.087, 9.812, 18.378], [3.01, 4.947, 23.576], [1.151, 1.781, 19.348], [6.436, 8.543, 19.916], [4.86, 8.576, 17.891], [6.508, 3.507, 22.05], [6.51, -0.305, 23.582], [1.257, 0.84, 23.156], [8.256, 9.874, 21.762], [9.884, 0.669, 19.148], [4.852, 3.276, 18.009], [8.134, 5.822, 17.971], [0.786, 2.928, 17.675], [4.807, 7.198, 19.452], [4.77, 1.868, 19.461], [8.259, 6.096, 23.146], [4.755, 7.344, 21.568], [1.259, 9.876, 21.754], [9.889, 4.576, 18.179], [3.007, 2.137, 23.53], [8.254, 2.097, 21.57], [9.531, 2.567, 12.436], [10.154, 9.297, 17.794], [6.511, 7.386, 23.524], [8.258, 0.845, 23.154], [4.76, 9.872, 21.767], [3.009, 3.505, 22.054], [1.575, 0.514, 17.606], [2.931, 0.724, 19.794], [7.025, 1.416, 14.085], [7.072, 0.364, 16.821], [6.508, 8.758, 22.052], [10.008, 8.761, 22.04], [0.597, 1.714, 15.982], [6.575, 4.541, 18.268], [0.754, 3.442, 14.588], [4.759, 6.091, 23.151], [3.002, 7.389, 23.521], [10.001, 2.141, 23.532], [8.254, 7.346, 21.561], [1.275, 7.008, 19.474], [3.127, 8.518, 19.956], [10.01, 4.952, 23.574], [4.758, 4.62, 21.761], [6.287, 4.671, 16.016], [10.009, 7.392, 23.511], [3.09, 4.564, 18.182], [4.755, 2.093, 21.571], [3.007, 8.758, 22.046], [1.3, 5.464, 18.085], [8.193, 9.476, 14.513], [2.893, 3.233, 19.715], [3.144, 5.988, 19.656], [8.222, 7.226, 19.437], [10.01, -0.303, 23.572], [6.509, 4.945, 23.574], [10.062, 8.455, 19.808], [6.65, 0.689, 19.509], [8.312, 1.893, 19.506], [3.004, -0.305, 23.575], [9.955, 5.992, 19.669], [8.258, 4.624, 21.759], [1.261, 7.346, 21.557], [6.506, 2.138, 23.525], [10.007, 3.509, 22.055], [6.498, 3.221, 19.938], [9.212, 2.19, 15.347], [3.097, 10.05, 14.094], [9.593, 6.367, 14.185], [1.564, 0.67, 14.587], [8.107, 8.833, 18.113], [1.53, 8.431, 18.036], [4.078, 6.19, 14.857], [4.716, 0.504, 18.0], [4.397, 3.519, 13.855], [9.842, 0.13, 16.337], [8.167, 0.541, 15.418], [9.445, 7.109, 12.262], [7.631, 7.435, 12.835], [4.782, 5.901, 17.698], [5.045, 2.697, 15.473], [8.2, 3.218, 18.01], [2.523, 4.826, 14.357], [5.457, 6.317, 15.878], [6.382, 9.804, 18.235], [3.31, 0.342, 12.271], [9.286, 3.939, 14.042], [10.032, 3.183, 19.925], [4.257, 0.735, 15.151], [6.288, 7.761, 15.114], [6.425, 5.975, 19.728]]}, "run_times": ["melt and quench of 2 cells with the learned potential PET-MAD, 64 runs (168 atoms): 2,137 to 4,847 s each on 4 vCPUs (AMD EPYC, Intel Xeon).", "r²SCAN relaxation, 127 runs (168 atoms): 443 to 2,405 s each on 16 vCPUs (AMD EPYC, Intel Xeon).", "HSE06 single point, 4 runs (168 atoms): 873 to 1,854 s each on 16 vCPUs (AMD EPYC, Intel Xeon)."]}